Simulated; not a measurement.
{"formula": "Ta6NbMo2", "space_group": "C2/m", "property": "plasma frequency and Fermi velocity", "method": {"name": "r²SCAN", "program": "The DFT code and BoltzTraP2 26.3.1", "known_error": "In our tests on 28 metals, its plasma frequencies missed the measured ones by 13% in the median and were mostly too high, most of all in the magnets Fe and FeSn, at 1.7 and 2.6 times the measured."}, "notes": ["BoltzTraP2 interpolated the bands from 7921 irreducible k-points. The sums over the Fermi surface are at 300 K, without spin–orbit coupling. The plasma frequency is Drude's, unscreened. All electrons are taken to have one mean free path λ, which isn't calculated. Correlations that make electrons heavier are left out."], "values": {"plasma_frequency_eV": 5.42, "rms_fermi_velocity_1e5_m_per_s": 4.51, "resistivity_times_mean_free_path_1e-16_ohm_m2": 8.09, "lowest_plasma_frequency_eV": 4.24, "highest_plasma_frequency_eV": 6.97, "resistivity_times_mean_free_path_along_best_axis_1e-16_ohm_m2": 4.91, "resistivity_times_mean_free_path_along_worst_axis_1e-16_ohm_m2": 12.7}, "structure": {"cell": {"a": 10.351, "b": 3.243, "c": 9.862, "beta": 108.24}, "sites": [["Ta", "4i", 0.01, 0, 0.3321], ["Ta", "4i", 0.328, 0, 0.1159], ["Ta", "4i", 0.33, 0, 0.4347], ["Nb", "2a", 0, 0, 0], ["Mo", "4i", 0.333, 0, 0.7792]], "relaxed_in": "r²SCAN", "starting_structure": "a calculated one from the Alexandria database"}, "ground_state": {"method": "r²SCAN", "program": "dft", "energy_above_hull_meV_per_atom": 17, "magnetic_order": "none"}, "notes_on_the_results": {"notes": ["The plasma frequency is 6.97 eV along b, 4.65 at 8° from the normal to the ab plane and 4.24 at 8° from a, with a root mean square of 5.42. On their own k-mesh, these sums have 0.97 states per eV and atom at the Fermi level.", "The resistivity times λ is 4.91 × 10⁻¹⁶ Ω m² along b, 11.3 at 8° from the normal to the ab plane and 12.7 at 8° from a, with a harmonic mean of 8.09."]}, "run_times": {"this_property": ["r²SCAN single point with band energies, 15 runs (9 atoms, 288 k-points): from 12 s (bands at 132 k-points) to 29 s (bands at 1,320 k-points) on 16 vCPUs (AMD EPYC), summing to 5.2 min.", "BoltzTraP2, band interpolation and Boltzmann transport, 4 runs (9 atoms, 11 bands): from 7 s (132 irreducible k-points) to 55 s (2,769 irreducible k-points) on 4 vCPUs (AMD EPYC), summing to 78 s.", "BoltzTraP2, band interpolation and Boltzmann transport (9 atoms, 11 bands, 7,921 irreducible k-points): 2.7 min on 32 vCPUs (AMD EPYC).", "Together these used 2.9 vCPU-hours."]}}